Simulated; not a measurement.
{"formula": "Sc3Ni8Ga4", "space_group": "Fm-3m", "property": "relaxed structure and formation energy", "method": {"name": "r²SCAN", "program": "dft", "known_error": "On alloys and other crystals with few anions or none in our tests, it missed measured formation enthalpies by 0.05 eV per atom and volumes by 1.5% on average. Its competing phases and elements may have used any of our builds. Put on one zero, their energies agreed within 0.13 meV per atom in nine of ten, but about one magnetic run in fifty ended in another state."}, "notes": ["A learned potential took the relaxation's first steps, and DFT finished it. No distortion of lower symmetry was looked for, except any that an order of spins or orbitals brings, so the crystal may be unstable against one.", "The hull is built from a list of measured and predicted phases of these elements, in the same method. Most of those were relaxed by a learned potential and then loosely by DFT, which in a few left the potential's cell as it was.", "In our tests the cohesive energies of 22 transition metals missed by 0.4 eV per atom on average, and a compound carries its elements' errors in proportion.", "The states at the Fermi level are averaged over about 0.1 eV.", "A label such as Ni1 counts that element's sites, in the structure's order.", "The formation energy is relative to hcp Sc (ferromagnetic in r²SCAN, unlike the real metal; the moments lower that metal by about 40 meV per Sc atom), ferromagnetic fcc Ni and α-Ga.", "Our list of phases has no other structure of this formula, so none was compared."], "structure": {"cell": {"a": 11.706}, "sites": [["Sc", "24e", 0.229, 0, 0], ["Ni", "32f", 0.1718, 0.1718, 0.1718], ["Ni", "32f", 0.3776, 0.3776, 0.3776], ["Ga", "4a", 0, 0, 0], ["Ga", "4b", 0.5, 0.5, 0.5], ["Ga", "24d", 0, 0.25, 0.25]], "relaxed_in": "r²SCAN", "before_relaxation": {"source": "a calculated one from the Alexandria database", "space_group": "Fm-3m", "cell": {"a": 11.825}, "sites": [["Sc", "24e", 0.2284, 0, 0], ["Ni", "32f", 0.1711, 0.1711, 0.1711], ["Ni", "32f", 0.3777, 0.3777, 0.3777], ["Ga", "4a", 0, 0, 0], ["Ga", "4b", 0.5, 0.5, 0.5], ["Ga", "24d", 0, 0.25, 0.25]]}}, "values": {"formation_energy_eV_per_atom": -0.538, "energy_above_hull_meV_per_atom": 19, "cohesive_energy_eV_per_atom": 4.58, "band_gap_eV": 0.0, "states_at_fermi_level_per_eV_per_atom": 0.74, "unenhanced_sommerfeld_coefficient_mJ_per_K2_per_mol_of_atoms": 1.75, "density_g_per_cm3": 7.31, "volume_Å3_per_atom": 13.37, "magnetic_order": "none", "dimensions_of_bonding": 3, "is_polar": false, "nearest_neighbours_Å": {"Ni–Ga": 2.39, "Sc–Ni": 2.67, "Sc–Ga": 2.68}, "neighbours": {"Sc": "8 Ni (4 at 2.67 and 4 at 2.92 Å) and 6 Ga (1 at 2.68, 4 at 2.94 and 1 at 3.17 Å)", "Ni1": "3 Ga at 2.39 Å, 6 Ni (3 at 2.54 and 3 at 2.59 Å) and 3 Sc at 2.92 Å [icosahedron]", "Ni2": "4 Ga (1 at 2.48 and 3 at 2.55 Å), 6 Ni (3 at 2.54 and 3 at 2.86 Å) and 3 Sc at 2.67 Å", "Ga1": "6 Sc at 2.68 Å [octahedron]", "Ga2": "8 Ni at 2.48 Å and 6 Sc at 3.17 Å", "Ga3": "8 Ni (4 at 2.39 and 4 at 2.55 Å) and 4 Sc at 2.94 Å [icosahedron]"}, "shortest_distances_of_other_pairs_Å": {"Sc–Sc": 3.79}, "lowest_mixture_of_other_formulas": [{"formula": "Sc6Ni16Ga7", "space_group": "Fm-3m", "share_of_atoms": 0.773, "formation_energy_eV_per_atom": -0.554, "structure_is_by_analogy": true}, {"formula": "ScNi3Ga2", "space_group": "P6_3/mmc", "share_of_atoms": 0.2, "formation_energy_eV_per_atom": -0.555, "structure_is_from": "OQMD"}, {"formula": "ScNiGa2", "space_group": "Cmcm", "share_of_atoms": 0.027, "formation_energy_eV_per_atom": -0.686, "structure_is_from": "the Materials Project"}], "energy_above_that_mixture_meV_per_atom": 19}, "notes_on_the_results": {"notes": ["The relaxed crystal is itself among the listed phases, one from Alexandria.", "No lower state came from starting with parallel or opposed spins."]}, "run_times": {"relaxation_and_ground_state": ["The learned potential PET-OMat, first guess at the structure, which DFT may not use (30 atoms): 7 s on 4 vCPUs (Intel Xeon).", "r²SCAN single point, 3 runs (30 atoms): from 21 s (108 k-points, light settings) to 30 s (3×3×3 k-mesh, spin-polarised) on 4 vCPUs (Intel Xeon), summing to 74 s.", "r²SCAN single point, 12 runs: from 12 s (30 atoms, 5×5×5 k-mesh, spin-polarised, light settings) to 51 s (60 atoms, 54 k-points, spin-polarised, light settings) on 16 vCPUs (Intel Xeon), summing to 5.6 min.", "r²SCAN relaxation (30 atoms, 5×5×5 k-mesh, 5 steps): 16 s on 16 vCPUs (Intel Xeon).", "r²SCAN single point with band energies (30 atoms, 5×5×5 k-mesh, bands at 29 k-points): 15 s on 16 vCPUs (Intel Xeon).", "Together these used 1.7 vCPU-hours."]}}